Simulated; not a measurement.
{"formula": "YCo", "space_group": "Pnma", "property": "magnetic ground state among collinear orders", "method": {"name": "r²SCAN", "program": "dft", "known_error": "On metals of V to Ni other than oxides and halides in our tests, it told rightly whether a magnet has a net moment or is an antiferromagnet in 82 of 96, made strong magnets' net moments 14% too large on average, and gave moments to 13 of 22 that have no magnetic order. Its competing phases and elements may have used any of our builds. Put on one zero, their energies agreed within 0.13 meV per atom in nine of ten, but about one magnetic run in fifty ended in another state."}, "notes": ["The moments are spins alone, and a site's is that within a sphere whose radius is about 0.4 of its atom's shortest bond.", "r²SCAN puts the magnetic metals Cr, Fe and Co too low in energy beside many of their compounds, so one that has been made can seem unstable, most of all where that element is among its competing phases.", "Plain r²SCAN's moments in the antiferromagnetic metals that we tested were about right where the measured ones are large, but 1 to 2 μB too high where those are about 2 μB or less. Plain r²SCAN also gives moments, small or large, to many metals that have no magnetic order."], "caution": "Some of these results are doubtful; see the notes after them.", "structure": {"cell": {"a": 7.655, "b": 3.9, "c": 5.627}, "sites": [["Y", "4c", 0.1791, 0.25, 0.1213], ["Co", "4c", 0.0246, 0.25, 0.5894]], "relaxed_in": "r²SCAN", "starting_structure": "a calculated one from the Alexandria database"}, "values": {"magnetic_order": "antiferromagnetic", "kind_of_order_is_decided_in_this_method": true, "net_moment_μB_per_formula_unit": 0.0, "site_moments_μB": {"Y": [0.16, -0.16, 0.03, -0.03], "Co": [1.48, -1.48, 1.45, -1.45]}, "list_of_orders": [{"order": "the ground state's order (spins opposed in none of the Co–Co pairs at 2.22 Å and half at 4.20 Å)", "energy_meV_per_magnetic_atom": -26}, {"order": "spins opposed in none of the Co–Co pairs at 2.22 Å and all at 4.20 Å", "energy_meV_per_magnetic_atom": -26}, {"order": "parallel spins", "energy_meV_per_magnetic_atom": 0}, {"order": "spins opposed in half of the Co–Co pairs at 2.22 Å and none at 4.20 Å (1.1 μB on Co)", "energy_meV_per_magnetic_atom": 134}, {"order": "spins opposed in all of the Co–Co pairs at 2.22 Å and none at 4.20 Å (0.5 μB on Co)", "energy_meV_per_magnetic_atom": 167}]}, "measured": ["Measured on YCo (amorphous): saturation moment per atom 0.3 μB (film, 4.2 K)."], "ground_state": {"method": "r²SCAN", "program": "dft", "energy_above_hull_meV_per_atom": 24}, "notes_on_the_results": {"notes": ["By their coarse meshes of k-points, the list's energies can be several meV off.", "The crystal lies 24 meV per atom above another structure of this formula, one from the Materials Project in space group R-3m.", "Another structure of this formula, one from the Materials Project in space group Cmcm, lies 7 meV per atom below the crystal.", "Spins are parallel out to 3.90 Å, and opposed in half of the Co–Co pairs at 4.23 Å and in half at 4.86 Å. The spins form alternating (101) layers, 4.5 Å apart.", "This is the lowest state found from 14 collinear starts. The list's distances and energies, per Co, are from rougher runs with fewer k-points, on the structure relaxed from parallel spins. With the two compared states relaxed and with the full k-points, this state lies 32 meV per Co below parallel spins. The list leaves out further states, from +136 up.", "In its magnetic order, a distortion strains the crystal by up to 0.8% and shifts atoms by up to 0.02 Å, which is averaged out in the structure that is given."]}}